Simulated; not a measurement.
{"material": "amorphous Si₀.₅Sm₀.₅O₁.₂₇N₀.₃₂ on Si₃Ge", "family": "amorphous insulators on silicon, germanium and other cubic channels", "design": {"channel": "Si3Ge", "host": "Si", "guest": "Sm", "share": 0.5, "nitrogen": 0.2}, "what": "one periodic stack of amorphous Si₀.₅Sm₀.₅O₁.₂₇N₀.₃₂ and Si₃Ge(001), with two interfaces", "formula": "Sm24Ge24N18O73Si88", "method": "A stack is periodic, with two abrupt interfaces on Si₃Ge(001), and has no native oxide, interlayer, hydrogen or fixed charge. The insulator has just enough extra anions to take the electrons of the faces' cut bonds. The channel is an unstrained, ordered cell of eight atoms, and not a random alloy. The insulator was melted and quenched between the faces by the learned potential PET-MAD, with every mass set to 25 u, under restraints that keep the channel whole, its back bonds free of anions, the anions apart and the film unpolarised. Then r²SCAN relaxed it for up to about eight steps at one k-point, with the channel's inner planes held, and lined up the two sides by the potentials at their atoms. The insulator's edges are medians over 6 cells of the glass alone, which PET-MAD quenched and r²SCAN relaxed. They are from PBE0 with 1/ε∞ of exact exchange, in one snapshot of PET-MAD's zero-point and 300 K vibrations. The channel's edges are HSE06's at r²SCAN's lattice, with the valence edge raised as spin–orbit coupling raises r²SCAN's. The code is our DFT code, but for the channel's lattice and spin–orbit shift and the glass's ε∞, which are VASP's.", "check_against_measurements": {"summary": "This method failed its check, against internal photoemission from one group on 12 channels and photoemission from seven groups on silicon. Between channels, a change in the insulator's conduction edge over the channel's valence edge was 0.68 eV off (root mean square), where 0.5 was allowed and predicting no change gives 0.70. A change of insulator was 0.69 eV off for electrons, against 0.64, and 0.87 for holes, against 0.92. Without silica, both were about twice as far off as predicting no change. Against internal photoemission, the conduction edges of insulators other than silica lay 0.5 eV too low on silicon, on average, and 0.5 eV too high on germanium. Barriers for holes were 0.7 eV too high on average, and Al₂O₃'s and HfO₂'s on silicon 0.9 to 2.3 eV too high. Nine of the alloy channels weren't compared, SiGe among them. The channel's gap, which the barrier for electrons subtracts, is unchecked, as are the density, the permittivity and the bonds.", "properties": {}}, "known_limit": "Where our DFT code holds a lanthanide's 4f shell in the core, it uses pslibrary's PAW files with an added f projector. That projector was set by agreement with VASP, so a repeat in VASP isn't wholly independent.", "caveats": ["The potential feels no long-range field, and it sets where the ions near the interface end up, and so the interface's dipole. Melting eight pairs again in r²SCAN moved their mean barriers by up to 0.7 eV, and the standard errors leave that out.", "A stack has a gap if r²SCAN gives it over 0.3 eV at its one k-point. The others are averaged in, and the mean is unsound if they are the majority.", "The learned potential treated Sm as Y. DFT has Sm with its 4f shell in the core, so the edges leave out any 4f levels.", "By our own rule, a cell is partly crystallised if its cations' strongest Bragg peak is over half a perfect crystal's. Glassy ones have 0.15 to 0.4 of it, and some lie between.", "The hybrid's gaps of these glasses can miss those of real films by about 2 eV either way. Silica's is 9.9 eV against a measured 8.9 (Afanas'ev and Stesmans, 2000)."], "against_photoemission": "This very pair wasn't compared. In the check's Si₀.₅₇Hf₀.₄₃O₁.₂₆N₀.₄₉ on Si, the insulator's conduction edge over the channel's valence edge is 0.38 eV above one group's measured value, and the barrier for holes is 0.60 eV above one group's measured value. Nitrogen moves the valence edge, and this design may miss by another amount.", "this_stack": {"electron_barrier_ev": 3.043, "hole_barrier_ev": 1.477, "r2scan_gap_at_one_k_point_ev": 0.151}, "mean_of_all_stacks": {"electron_barrier_ev": 2.366, "hole_barrier_ev": 2.153, "percent_with_a_gap": 50.0}, "partly_crystallised": false, "strongest_bragg_peak_of_the_cations": 0.19, "mean_atom_of_the_channel_faces": {"bonds_to_insulator_anions": 1.875, "bonds_to_insulator_cations": 0.0, "bonds_along_the_face": 0.0, "share_with_under_four_bonds": 0.125}, "largest_force_left_ev_angstrom": 0.465, "quench_ps": 13.8, "structure_from_learned_potential": {"lattice_angstrom": [[10.99, 0.0, 0.0], [0.0, 10.99, 0.0], [0.0, 0.0, 31.633]], "sites_fractional": [["Si", 0.0162, 0.0236, 0.4381], ["Si", 0.2386, 0.2257, 0.441], ["Si", 0.9476, 0.4355, 0.4459], ["Si", 0.2751, 0.7821, 0.4231], ["Si", 0.5544, 0.035, 0.4369], ["Si", 0.7463, 0.2412, 0.4185], ["Si", 0.5273, 0.5348, 0.4416], ["Si", 0.7416, 0.7334, 0.4328], ["Ge", 0.1186, 0.3678, 0.3995], ["Si", 0.3879, 0.1279, 0.3971], ["Ge", 0.1086, 0.8739, 0.392], ["Si", 0.3834, 0.6247, 0.3933], ["Ge", 0.6101, 0.3831, 0.3912], ["Si", 0.8878, 0.1201, 0.386], ["Ge", 0.6299, 0.8755, 0.3916], ["Si", 0.8787, 0.608, 0.3969], ["Si", 0.0073, 0.2534, 0.3469], ["Ge", 0.2559, 0.0036, 0.35], ["Si", 0.993, 0.7379, 0.3492], ["Ge", 0.2466, 0.4985, 0.3515], ["Si", 0.4937, 0.2499, 0.3479], ["Ge", 0.753, 0.9976, 0.3457], ["Si", 0.501, 0.7527, 0.3477], ["Ge", 0.7499, 0.5013, 0.3478], ["Si", 0.1236, 0.1264, 0.304], ["Si", 0.3764, 0.3736, 0.304], ["Si", 0.1236, 0.6264, 0.304], ["Si", 0.3764, 0.8736, 0.304], ["Si", 0.6236, 0.1264, 0.304], ["Si", 0.8764, 0.3736, 0.304], ["Si", 0.6236, 0.6264, 0.304], ["Si", 0.8764, 0.8736, 0.304], ["Si", 0.9986, 0.0014, 0.2615], ["Si", 0.2514, 0.2486, 0.2615], ["Si", 0.9986, 0.5014, 0.2615], ["Si", 0.2514, 0.7486, 0.2615], ["Si", 0.4986, 0.0014, 0.2615], ["Si", 0.7514, 0.2486, 0.2615], ["Si", 0.4986, 0.5014, 0.2615], ["Si", 0.7514, 0.7486, 0.2615], ["Ge", 0.1236, 0.3736, 0.2181], ["Si", 0.3764, 0.1264, 0.2181], ["Ge", 0.1236, 0.8736, 0.2181], ["Si", 0.3764, 0.6264, 0.2181], ["Ge", 0.6236, 0.3736, 0.2181], ["Si", 0.8764, 0.1264, 0.2181], ["Ge", 0.6236, 0.8736, 0.2181], ["Si", 0.8764, 0.6264, 0.2181], ["Si", 0.9986, 0.2486, 0.1737], ["Ge", 0.2514, 0.0014, 0.1737], ["Si", 0.9986, 0.7486, 0.1737], ["Ge", 0.2514, 0.5014, 0.1737], ["Si", 0.4986, 0.2486, 0.1737], ["Ge", 0.7514, 0.0014, 0.1737], ["Si", 0.4986, 0.7486, 0.1737], ["Ge", 0.7514, 0.5014, 0.1737], ["Si", 0.1236, 0.1264, 0.1303], ["Si", 0.3764, 0.3736, 0.1303], ["Si", 0.1236, 0.6264, 0.1303], ["Si", 0.3764, 0.8736, 0.1303], ["Si", 0.6236, 0.1264, 0.1303], ["Si", 0.8764, 0.3736, 0.1303], ["Si", 0.6236, 0.6264, 0.1303], ["Si", 0.8764, 0.8736, 0.1303], ["Si", 0.0003, 0.9983, 0.0874], ["Si", 0.2525, 0.2462, 0.084], ["Si", 0.0013, 0.4952, 0.0853], ["Si", 0.2511, 0.75, 0.087], ["Si", 0.4976, 0.9998, 0.0881], ["Si", 0.7539, 0.2525, 0.0893], ["Si", 0.4982, 0.4988, 0.0869], ["Si", 0.7596, 0.7436, 0.0876], ["Ge", 0.1157, 0.3604, 0.0377], ["Si", 0.3812, 0.1174, 0.0404], ["Ge", 0.1128, 0.8603, 0.0426], ["Si", 0.3805, 0.6311, 0.0437], ["Ge", 0.6237, 0.3663, 0.045], ["Si", 0.8841, 0.1357, 0.0472], ["Ge", 0.6297, 0.8731, 0.049], ["Si", 0.8797, 0.62, 0.041], ["Si", 0.0187, 0.1986, 0.9902], ["Ge", 0.2358, 0.9926, 0.9981], ["Si", 0.0168, 0.724, 0.9907], ["Ge", 0.2335, 0.5183, 0.0011], ["Si", 0.5347, 0.2129, 0.9983], ["Ge", 0.7374, 0.0263, 0.0083], ["Si", 0.5294, 0.7397, 0.0024], ["Ge", 0.7424, 0.4977, 0.9975], ["Sm", 0.8297, 0.8712, 0.845], ["Si", 0.2077, 0.5618, 0.5712], ["O", 0.6686, 0.415, 0.8302], ["O", 0.9684, 0.8109, 0.57], ["N", 0.7054, 0.3917, 0.6534], ["O", 0.5369, 0.0632, 0.5733], ["Si", 0.4964, 0.9164, 0.7094], ["Sm", 0.6726, 0.0396, 0.6234], ["N", 0.7327, 0.1016, 0.774], ["O", 0.2268, 0.5633, 0.8502], ["O", 0.9321, 0.451, 0.8234], ["O", 0.6343, 0.66, 0.6391], ["O", 0.1395, 0.6508, 0.612], ["O", 0.6378, 0.6318, 0.4436], ["Si", 0.9556, 0.1604, 0.8963], ["O", 0.9221, 0.693, 0.8494], ["Si", 0.5835, 0.1063, 0.5266], ["Sm", 0.1333, 0.3975, 0.8442], ["N", 0.7484, 0.8604, 0.9119], ["O", 0.9522, 0.193, 0.7638], ["O", 0.4758, 0.2983, 0.9622], ["Si", 0.5796, 0.4404, 0.7908], ["Sm", 0.3774, 0.3339, 0.5498], ["O", 0.0867, 0.2, 0.8746], ["N", 0.5004, 0.8134, 0.9571], ["O", 0.7262, 0.8595, 0.7722], ["N", 0.3585, 0.1418, 0.8309], ["O", 0.0279, 0.5126, 0.8914], ["O", 0.5577, 0.1897, 0.6559], ["O", 0.4968, 0.8464, 0.6091], ["O", 0.1015, 0.9113, 0.7139], ["N", 0.9441, 0.0065, 0.897], ["O", 0.1556, 0.5349, 0.704], ["O", 0.1307, 0.1069, 0.9782], ["Si", 0.5055, 0.8288, 0.8445], ["O", 0.3847, 0.9708, 0.6798], ["Si", 0.1862, 0.5731, 0.7533], ["O", 0.1707, 0.4215, 0.581], ["O", 0.2724, 0.1674, 0.5805], ["N", 0.9807, 0.7835, 0.9441], ["Sm", 0.8789, 0.2692, 0.5248], ["N", 0.9268, 0.8302, 0.6564], ["Si", 0.4628, 0.6244, 0.5306], ["O", 0.8364, 0.3225, 0.4505], ["Sm", 0.7628, 0.8135, 0.7081], ["O", 0.1859, 0.4376, 0.7753], ["O", 0.1347, 0.1139, 0.448], ["Sm", 0.6458, 0.5435, 0.6988], ["Si", 0.8269, 0.3166, 0.6311], ["O", 0.7934, 0.7994, 0.4737], ["O", 0.6263, 0.966, 0.6875], ["N", 0.5918, 0.6584, 0.5568], ["O", 0.2654, 0.9139, 0.9478], ["O", 0.6636, 0.1374, 0.4422], ["Sm", 0.3075, 0.3766, 0.72], ["O", 0.2587, 0.0094, 0.7692], ["O", 0.815, 0.3577, 0.5796], ["Si", 0.6424, 0.9771, 0.7868], ["Si", 0.87, 0.7785, 0.61], ["Si", 0.3775, 0.0895, 0.7824], ["O", 0.7365, 0.0987, 0.5295], ["O", 0.8651, 0.9684, 0.9802], ["Si", 0.4621, 0.6876, 0.7594], ["O", 0.0216, 0.1828, 0.5559], ["N", 0.4138, 0.8908, 0.8812], ["Sm", 0.5885, 0.1843, 0.7257], ["Sm", 0.989, 0.5778, 0.6667], ["O", 0.3262, 0.9636, 0.5278], ["Si", 0.8831, 0.0645, 0.7609], ["Si", 0.6062, 0.7556, 0.599], ["Sm", 0.1689, 0.0917, 0.526], ["O", 0.0662, 0.0622, 0.6551], ["N", 0.5049, 0.005, 0.7588], ["O", 0.6357, 0.6361, 0.9913], ["Si", 0.1131, 0.7649, 0.5771], ["N", 0.5386, 0.9892, 0.489], ["Sm", 0.1106, 0.2527, 0.6187], ["O", 0.2671, 0.2515, 0.4904], ["Si", 0.9103, 0.5492, 0.8627], ["Sm", 0.1245, 0.693, 0.8928], ["Sm", 0.6853, 0.3598, 0.9002], ["Sm", 0.4143, 0.5589, 0.8584], ["Si", 0.8842, 0.9049, 0.9336], ["O", 0.8164, 0.1709, 0.6317], ["N", 0.5286, 0.4925, 0.9147], ["O", 0.4263, 0.7504, 0.5048], ["O", 0.9741, 0.4367, 0.4952], ["Sm", 0.2249, 0.0723, 0.7034], ["O", 0.1477, 0.6704, 0.5385], ["O", 0.9453, 0.9636, 0.7925], ["O", 0.3477, 0.8886, 0.4484], ["O", 0.9563, 0.3756, 0.6466], ["N", 0.5217, 0.7668, 0.7189], ["Sm", 0.8214, 0.2941, 0.8045], ["O", 0.3837, 0.1974, 0.7441], ["O", 0.3141, 0.6897, 0.9162], ["Si", 0.9977, 0.9507, 0.68], ["O", 0.1075, 0.6807, 0.7709], ["O", 0.1855, 0.887, 0.5867], ["Sm", 0.8257, 0.9116, 0.5252], ["O", 0.5235, 0.3749, 0.5982], ["O", 0.7876, 0.5331, 0.8908], ["O", 0.5741, 0.5822, 0.7678], ["O", 0.1527, 0.8617, 0.8531], ["O", 0.5699, 0.2057, 0.8783], ["O", 0.883, 0.0001, 0.7122], ["O", 0.9775, 0.9974, 0.4867], ["O", 0.4862, 0.5186, 0.4906], ["Sm", 0.5783, 0.0064, 0.9107], ["O", 0.6497, 0.364, 0.7528], ["Sm", 0.1219, 0.8668, 0.7858], ["Si", 0.4171, 0.404, 0.9328], ["O", 0.2233, 0.2568, 0.6764], ["O", 0.3604, 0.3407, 0.8871], ["Sm", 0.3597, 0.9794, 0.6005], ["O", 0.1246, 0.6236, 0.9791], ["N", 0.6338, 0.1155, 0.9749], ["O", 0.4412, 0.4221, 0.8028], ["O", 0.3377, 0.6087, 0.7488], ["O", 0.9499, 0.2255, 0.9459], ["N", 0.3535, 0.55, 0.5568], ["Si", 0.4216, 0.2033, 0.8744], ["Si", 0.4143, 0.8943, 0.4961], ["Si", 0.3741, 0.8189, 0.9268], ["N", 0.614, 0.9402, 0.8374], ["O", 0.8234, 0.6222, 0.7053], ["O", 0.3814, 0.115, 0.9133], ["O", 0.8431, 0.2337, 0.8718], ["N", 0.7391, 0.848, 0.5926], ["O", 0.4315, 0.7655, 0.8026], ["Si", 0.559, 0.335, 0.6455], ["O", 0.2938, 0.4541, 0.9545], ["O", 0.5661, 0.7008, 0.861], ["Sm", 0.2194, 0.027, 0.8828], ["Sm", 0.6968, 0.5162, 0.5911], ["Sm", 0.6622, 0.6714, 0.9201], ["O", 0.5291, 0.2371, 0.5162], ["O", 0.4827, 0.4015, 0.6842], ["O", 0.8671, 0.6296, 0.61]]}, "structure_after_r2scan": {"lattice_angstrom": [[10.99, 0.0, 0.0], [0.0, 10.99, 0.0], [0.0, 0.0, 31.633]], "sites_fractional": [["Si", 0.0056, 0.0345, 0.4344], ["Si", 0.2337, 0.2248, 0.4375], ["Si", 0.9496, 0.4431, 0.4427], ["Si", 0.2746, 0.7998, 0.4204], ["Si", 0.5587, 0.0406, 0.4355], ["Si", 0.744, 0.2486, 0.4165], ["Si", 0.5218, 0.5429, 0.441], ["Si", 0.7414, 0.7301, 0.4306], ["Ge", 0.1189, 0.3708, 0.3978], ["Si", 0.3897, 0.1294, 0.3967], ["Ge", 0.0956, 0.8727, 0.3935], ["Si", 0.3811, 0.6349, 0.3926], ["Ge", 0.6012, 0.3865, 0.3919], ["Si", 0.8827, 0.1283, 0.3825], ["Ge", 0.6291, 0.8764, 0.3915], ["Si", 0.8772, 0.6071, 0.3947], ["Si", 0.009, 0.2562, 0.3453], ["Ge", 0.2556, 0.0019, 0.3506], ["Si", 0.9911, 0.737, 0.3479], ["Ge", 0.2479, 0.5015, 0.3509], ["Si", 0.4932, 0.2503, 0.3471], ["Ge", 0.7521, 0.9975, 0.3448], ["Si", 0.5025, 0.7547, 0.3467], ["Ge", 0.7464, 0.499, 0.3475], ["Si", 0.1236, 0.1264, 0.304], ["Si", 0.3764, 0.3736, 0.304], ["Si", 0.1236, 0.6264, 0.304], ["Si", 0.3764, 0.8736, 0.304], ["Si", 0.6236, 0.1264, 0.304], ["Si", 0.8764, 0.3736, 0.304], ["Si", 0.6236, 0.6264, 0.304], ["Si", 0.8764, 0.8736, 0.304], ["Si", 0.9986, 0.0014, 0.2615], ["Si", 0.2514, 0.2486, 0.2615], ["Si", 0.9986, 0.5014, 0.2615], ["Si", 0.2514, 0.7486, 0.2615], ["Si", 0.4986, 0.0014, 0.2615], ["Si", 0.7514, 0.2486, 0.2615], ["Si", 0.4986, 0.5014, 0.2615], ["Si", 0.7514, 0.7486, 0.2615], ["Ge", 0.1236, 0.3736, 0.2181], ["Si", 0.3764, 0.1264, 0.2181], ["Ge", 0.1236, 0.8736, 0.2181], ["Si", 0.3764, 0.6264, 0.2181], ["Ge", 0.6236, 0.3736, 0.2181], ["Si", 0.8764, 0.1264, 0.2181], ["Ge", 0.6236, 0.8736, 0.2181], ["Si", 0.8764, 0.6264, 0.2181], ["Si", 0.9986, 0.2486, 0.1737], ["Ge", 0.2514, 0.0014, 0.1737], ["Si", 0.9986, 0.7486, 0.1737], ["Ge", 0.2514, 0.5014, 0.1737], ["Si", 0.4986, 0.2486, 0.1737], ["Ge", 0.7514, 0.0014, 0.1737], ["Si", 0.4986, 0.7486, 0.1737], ["Ge", 0.7514, 0.5014, 0.1737], ["Si", 0.1236, 0.1264, 0.1303], ["Si", 0.3764, 0.3736, 0.1303], ["Si", 0.1236, 0.6264, 0.1303], ["Si", 0.3764, 0.8736, 0.1303], ["Si", 0.6236, 0.1264, 0.1303], ["Si", 0.8764, 0.3736, 0.1303], ["Si", 0.6236, 0.6264, 0.1303], ["Si", 0.8764, 0.8736, 0.1303], ["Si", 0.9985, 1.0, 0.088], ["Si", 0.2501, 0.2476, 0.0841], ["Si", 0.0018, 0.4935, 0.0863], ["Si", 0.2492, 0.7523, 0.0875], ["Si", 0.4955, 0.0017, 0.0883], ["Si", 0.7532, 0.2544, 0.09], ["Si", 0.4927, 0.506, 0.0875], ["Si", 0.7531, 0.7499, 0.0884], ["Ge", 0.1139, 0.3628, 0.0375], ["Si", 0.3769, 0.1183, 0.0403], ["Ge", 0.1124, 0.8653, 0.0433], ["Si", 0.3776, 0.6362, 0.043], ["Ge", 0.6119, 0.3615, 0.0471], ["Si", 0.8831, 0.1382, 0.0483], ["Ge", 0.6286, 0.8796, 0.0481], ["Si", 0.8876, 0.6314, 0.0451], ["Si", 0.0154, 0.2016, 0.9919], ["Ge", 0.2333, 0.9949, 0.9981], ["Si", 0.0162, 0.7294, 0.9933], ["Ge", 0.2306, 0.5218, 0.0026], ["Si", 0.5263, 0.2136, 0.9985], ["Ge", 0.7369, 0.0357, 0.0088], ["Si", 0.5244, 0.7465, 0.0033], ["Ge", 0.7299, 0.5191, 0.0135], ["Sm", 0.8286, 0.873, 0.843], ["Si", 0.1936, 0.5798, 0.5673], ["O", 0.6293, 0.4282, 0.8316], ["O", 0.9534, 0.8208, 0.5664], ["N", 0.6877, 0.4023, 0.6516], ["O", 0.5136, 0.089, 0.5703], ["Si", 0.4826, 0.9229, 0.7096], ["Sm", 0.6611, 0.0541, 0.6187], ["N", 0.7264, 0.1007, 0.7726], ["O", 0.2239, 0.5707, 0.8488], ["O", 0.9194, 0.4498, 0.825], ["O", 0.6194, 0.6751, 0.6365], ["O", 0.1346, 0.6753, 0.6073], ["O", 0.6399, 0.6294, 0.4451], ["Si", 0.95, 0.1658, 0.8982], ["O", 0.8984, 0.6835, 0.8554], ["Si", 0.5701, 0.1212, 0.5244], ["Sm", 0.1321, 0.3966, 0.8411], ["N", 0.7479, 0.8762, 0.9126], ["O", 0.9413, 0.2007, 0.763], ["O", 0.4751, 0.3009, 0.9611], ["Si", 0.5523, 0.4397, 0.7884], ["Sm", 0.3627, 0.3478, 0.5445], ["O", 0.0771, 0.2089, 0.8756], ["N", 0.4967, 0.8203, 0.9584], ["O", 0.7166, 0.8604, 0.7728], ["N", 0.3438, 0.1463, 0.8308], ["O", 0.0253, 0.5057, 0.8924], ["O", 0.536, 0.1998, 0.6513], ["O", 0.4935, 0.8709, 0.6084], ["O", 0.0897, 0.9103, 0.7114], ["N", 0.9548, 0.0111, 0.9], ["O", 0.1674, 0.5385, 0.6971], ["O", 0.127, 0.1097, 0.9799], ["Si", 0.5014, 0.8366, 0.8454], ["O", 0.3701, 0.9763, 0.6811], ["Si", 0.1634, 0.5815, 0.7466], ["O", 0.1529, 0.4414, 0.5778], ["O", 0.2572, 0.1831, 0.577], ["N", 0.9673, 0.7841, 0.9475], ["Sm", 0.8684, 0.2773, 0.5229], ["N", 0.921, 0.8334, 0.6536], ["Si", 0.4506, 0.6384, 0.5275], ["O", 0.8377, 0.3315, 0.446], ["Sm", 0.7512, 0.8238, 0.7056], ["O", 0.1633, 0.4526, 0.7716], ["O", 0.1335, 0.1104, 0.4432], ["Sm", 0.6202, 0.5587, 0.6977], ["Si", 0.8151, 0.3313, 0.6331], ["O", 0.8006, 0.7942, 0.4705], ["O", 0.6095, 0.9776, 0.6869], ["N", 0.5766, 0.6807, 0.5537], ["O", 0.2581, 0.9107, 0.9489], ["O", 0.6729, 0.1379, 0.4416], ["Sm", 0.2999, 0.3814, 0.7202], ["O", 0.2501, 0.0041, 0.7715], ["O", 0.8139, 0.3656, 0.5809], ["Si", 0.6341, 0.9798, 0.7866], ["Si", 0.8605, 0.7864, 0.6073], ["Si", 0.3671, 0.089, 0.783], ["O", 0.7201, 0.1116, 0.5333], ["O", 0.8649, 0.9792, 0.981], ["Si", 0.4393, 0.7021, 0.7602], ["O", 0.0063, 0.1828, 0.5553], ["N", 0.4052, 0.8913, 0.882], ["Sm", 0.5773, 0.1856, 0.7221], ["Sm", 0.9813, 0.5987, 0.6691], ["O", 0.3294, 0.9697, 0.5271], ["Si", 0.8771, 0.0694, 0.7588], ["Si", 0.5945, 0.7721, 0.597], ["Sm", 0.1548, 0.0864, 0.5237], ["O", 0.0574, 0.0638, 0.652], ["N", 0.4955, 0.007, 0.7597], ["O", 0.6378, 0.6459, 0.994], ["Si", 0.0996, 0.7816, 0.5711], ["N", 0.5407, 0.9949, 0.4878], ["Sm", 0.0929, 0.2671, 0.6172], ["O", 0.2567, 0.2549, 0.4866], ["Si", 0.9024, 0.5383, 0.8663], ["Sm", 0.1201, 0.6897, 0.8963], ["Sm", 0.6724, 0.3445, 0.9084], ["Sm", 0.4184, 0.5627, 0.8572], ["Si", 0.8841, 0.9131, 0.9349], ["O", 0.807, 0.1856, 0.6361], ["N", 0.5236, 0.4997, 0.9191], ["O", 0.418, 0.7569, 0.4969], ["O", 0.9743, 0.4462, 0.492], ["Sm", 0.2084, 0.0806, 0.7052], ["O", 0.1324, 0.6847, 0.5332], ["O", 0.9446, 0.9679, 0.7889], ["O", 0.3416, 0.908, 0.4464], ["O", 0.9407, 0.3926, 0.6504], ["N", 0.5034, 0.7724, 0.7187], ["Sm", 0.7994, 0.2977, 0.8046], ["O", 0.369, 0.193, 0.7439], ["O", 0.316, 0.6872, 0.9184], ["Si", 0.9892, 0.9542, 0.677], ["O", 0.0531, 0.6729, 0.753], ["O", 0.1642, 0.9105, 0.5768], ["Sm", 0.8055, 0.9204, 0.5214], ["O", 0.5121, 0.3862, 0.5942], ["O", 0.7865, 0.5106, 0.897], ["O", 0.5378, 0.5856, 0.7689], ["O", 0.1283, 0.8521, 0.8521], ["O", 0.5559, 0.205, 0.8768], ["O", 0.8765, 0.0079, 0.7096], ["O", 0.9592, 0.0175, 0.4827], ["O", 0.4787, 0.5249, 0.4899], ["Sm", 0.5728, 0.01, 0.9113], ["O", 0.6353, 0.3706, 0.7526], ["Sm", 0.117, 0.8491, 0.7821], ["Si", 0.4092, 0.4094, 0.9335], ["O", 0.2135, 0.262, 0.6741], ["O", 0.3572, 0.3488, 0.8869], ["Sm", 0.3427, 0.9996, 0.6018], ["O", 0.1221, 0.6283, 0.9806], ["N", 0.6356, 0.1281, 0.9755], ["O", 0.412, 0.4094, 0.7938], ["O", 0.2985, 0.6525, 0.7547], ["O", 0.9437, 0.2305, 0.9479], ["N", 0.3396, 0.5684, 0.5536], ["Si", 0.4071, 0.2059, 0.8743], ["Si", 0.4122, 0.9037, 0.4937], ["Si", 0.3706, 0.8196, 0.9276], ["N", 0.6075, 0.9484, 0.8378], ["O", 0.8051, 0.6286, 0.7047], ["O", 0.3644, 0.1227, 0.914], ["O", 0.8307, 0.2262, 0.874], ["N", 0.7299, 0.857, 0.5915], ["O", 0.4257, 0.7769, 0.8046], ["Si", 0.5441, 0.3454, 0.6417], ["O", 0.285, 0.4503, 0.9564], ["O", 0.5698, 0.712, 0.8616], ["Sm", 0.1991, 0.026, 0.8816], ["Sm", 0.686, 0.528, 0.587], ["Sm", 0.6757, 0.6762, 0.9199], ["O", 0.5231, 0.2498, 0.5084], ["O", 0.4668, 0.4123, 0.6797], ["O", 0.8574, 0.6385, 0.6079]]}, "definitions": "The barrier for holes is the channel's valence edge less the insulator's, and that for electrons is the insulator's conduction edge less the channel's. By our own rule, the glass's valence edge passes over one filled level for every 20 anions, which in oxides usually puts it 0.2 to 0.7 eV under the highest, and with nitrogen can put it further. Its conduction edge passes over up to as many empty levels that are spread over fewer than ten atoms.", "run_times": ["r²SCAN and HSE06 on the channel's crystal in our DFT code (8 atoms): 120 s on 16 vCPUs (Intel Xeon).", "melt, quench and vibrations of the glass with PET-MAD, 6 runs (109 atoms): 1,698 to 2,359 s each on 4 vCPUs (AMD EPYC).", "r²SCAN relaxation of the glass in our DFT code, 6 runs (109 atoms): 157 to 579 s each on 16 vCPUs (AMD EPYC, Intel Xeon).", "levels of the glass in our DFT code, once with HSE06 and twice with dielectric-dependent PBE0, 6 runs (109 atoms): 177 to 545 s each on 16 vCPUs (AMD EPYC, Intel Xeon).", "melt and quench of the insulator on the channel with PET-MAD, 10 runs (227 atoms): 694 to 3,083 s each on 16 vCPUs (AMD EPYC, Intel Xeon).", "r²SCAN relaxation of the stack in our DFT code, 10 runs (227 atoms): 159 to 442 s each on 16 vCPUs (AMD EPYC, Intel Xeon)."]}